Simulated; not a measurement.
{"formula": "BaSn3", "space_group": "P6_3/mmc", "property": "phonon spectrum", "method": {"name": "harmonic phonons by finite displacements in r²SCAN", "program": "The DFT code for the forces and phonopy 4.13 for the interpolation, with our own scripts for the force constants and sums", "known_error": "In our tests on crystals that r²SCAN makes metals without moments, the entropy at 298 K was typically 2% from the measured one and at worst 13% too low (13 crystals), the highest optical frequency at Γ, without any longitudinal shift, typically 4% and at worst 14% (14), and the zone's boundary wasn't tested."}, "notes": ["The force constants are from frozen waves at 4 distinct wavevectors, on a superlattice that is at least 10 Å across.", "The electrons are smeared by 0.15 eV, which weakens any anomaly that comes from the Fermi surface.", "The sums over the modes are given whether or not the crystal survives to each temperature, and leave out anharmonicity, thermal expansion and the electrons' part.", "The k-points can move a metal's low modes far: in our tests a denser mesh raised one by half in one metal, and made a large imaginary one real in another.", "An instability that the Fermi surface causes between the calculated wavevectors could be missed, as could a weak one to a uniform strain.", "The Debye temperature is that of a Debye spectrum with the same mean frequency, and can lie far from the usual one, which rests on the sound waves.", "The dispersion's lines are in the reciprocal axes of the conventional cell, and run from Γ up to the wave that doubles the primitive cell. A point with * is interpolated, which is least sure for the lowest branches, and can make a real mode imaginary.", "The values leave out spin–orbit coupling.", "The remaining notes are on the crystal's structure and ground state.", "r²SCAN puts grey tin, the reference for Sn, about 0.1 eV per atom too far below white tin, the metal (against the real difference in Mehl et al., arXiv:2010.07168). So a metal's formation energy can be about 0.1 eV too high for each Sn atom, as our fit to measured intermetallics also finds, with a wide scatter. That changes its energy above the hull only where elemental Sn is a competing phase."], "caution": "The crystal's structure or ground state is in some doubt; see the notes after the results.", "values": {"has_imaginary_modes": false, "highest_frequency_cm-1": 142, "optical_frequencies_at_gamma_cm-1": [46, 60, 61, 61, 73, 79, 79, 83, 84, 84, 87, 87, 99, 101, 101, 103, 103, 112, 112, 118, 132], "frequencies_at_zone_boundary_cm-1": {"M": [25, 37, 49, 51, 53, 61, 72, 73, 75, 76, 78, 83, 84, 86, 92, 95, 98, 98, 101, 105, 109, 112, 126, 133], "L": [44, 44, 53, 53, 57, 57, 57, 57, 67, 67, 73, 73, 75, 75, 84, 84, 86, 86, 111, 111, 117, 117, 142, 142], "A": [50, 50, 50, 50, 60, 60, 60, 60, 60, 60, 76, 76, 78, 78, 78, 78, 78, 78, 117, 117, 117, 117, 140, 140]}, "dispersion_cm-1": {"(ζ, 0, 0)": {"ζ = 0": [0, 0, 0, 46, 59, 61, 61, 73, 79, 79, 83, 84, 84, 87, 87, 99, 101, 101, 103, 103, 112, 112, 118, 132], "ζ = 1/8*": [8, 11, 17, 48, 59, 62, 63, 70, 79, 82, 82, 84, 84, 86, 88, 98, 101, 101, 102, 102, 112, 112, 119, 132], "ζ = 1/4*": [16, 22, 33, 51, 56, 65, 65, 67, 79, 81, 83, 84, 84, 84, 90, 98, 98, 101, 101, 104, 111, 112, 122, 132], "ζ = 3/8*": [22, 31, 46, 52, 53, 61, 69, 71, 78, 78, 79, 84, 84, 85, 93, 94, 98, 99, 101, 105, 110, 112, 125, 133], "ζ = 1/2": [25, 37, 49, 51, 53, 61, 72, 73, 75, 76, 78, 83, 84, 86, 92, 95, 98, 98, 101, 105, 109, 112, 126, 133]}, "(ζ, ζ, 0)": {"ζ = 0": [0, 0, 0, 46, 59, 61, 61, 73, 79, 79, 83, 84, 84, 87, 87, 99, 101, 101, 103, 103, 112, 112, 118, 132], "ζ = 1/6*": [21, 25, 35, 53, 56, 62, 63, 70, 78, 79, 83, 84, 84, 87, 89, 97, 98, 100, 101, 104, 111, 112, 123, 132], "ζ = 1/4*": [32, 36, 44, 54, 55, 56, 69, 71, 76, 80, 82, 84, 84, 87, 89, 94, 97, 97, 102, 104, 110, 111, 126, 133], "ζ = 1/3*": [41, 42, 42, 53, 54, 54, 66, 77, 77, 79, 82, 82, 86, 86, 89, 94, 94, 97, 104, 104, 111, 111, 126, 133], "ζ = 1/2": [25, 37, 49, 51, 53, 61, 72, 73, 75, 76, 78, 83, 84, 86, 92, 95, 98, 98, 101, 105, 109, 112, 126, 133]}, "(0, 0, ζ)": {"ζ = 0": [0, 0, 0, 46, 59, 61, 61, 73, 79, 79, 83, 84, 84, 87, 87, 99, 101, 101, 103, 103, 112, 112, 118, 132], "ζ = 1/8*": [12, 12, 24, 48, 62, 62, 62, 73, 75, 75, 81, 81, 83, 87, 87, 93, 93, 96, 108, 108, 113, 113, 122, 133], "ζ = 1/4*": [24, 24, 44, 52, 64, 64, 67, 67, 67, 72, 76, 76, 81, 81, 83, 85, 85, 91, 113, 113, 116, 116, 130, 136], "ζ = 3/8*": [37, 37, 57, 58, 60, 60, 61, 61, 68, 68, 71, 73, 75, 75, 82, 82, 82, 84, 116, 116, 117, 117, 137, 140], "ζ = 1/2": [50, 50, 50, 50, 60, 60, 60, 60, 60, 60, 76, 76, 78, 78, 78, 78, 78, 78, 117, 117, 117, 117, 140, 140]}}, "density_of_states": {"bin_width_cm-1": 10, "percent_of_modes": [0, 1, 2, 4, 5, 11, 12, 17, 17, 6, 5, 12, 1, 5, 2]}, "mean_frequency_cm-1": 81, "mean_frequency_by_element_cm-1": {"Ba": 71, "Sn": 85}, "debye_temperature_of_the_mean_frequency_K": 155, "widest_gap_cm-1": 0, "zero_point_energy_meV_per_atom": 15.1, "vibrational_free_energy_meV_per_atom": {"50 K": 13, "100 K": 4, "200 K": -31, "298 K": -77, "600 K": -264, "1000 K": -573}, "vibrational_entropy_J_per_K_mol_atoms": {"50 K": 10.7, "100 K": 24.3, "200 K": 40.5, "298 K": 50.2, "600 K": 67.5, "1000 K": 80.2}, "isochoric_heat_capacity_J_per_K_mol_atoms": {"50 K": 16.1, "100 K": 22.1, "200 K": 24.2, "298 K": 24.6, "600 K": 24.9, "1000 K": 24.9}, "isochoric_specific_heat_at_298_K_J_per_g_K": 0.199, "mean_on_site_force_constant_N_per_m": {"Ba": 44, "Sn": 56}, "rms_displacement_along_one_axis_at_298_K_Å": {"Ba": 0.129, "Sn": 0.125}, "rms_displacement_along_one_axis_at_0_K_Å": {"Ba": 0.044, "Sn": 0.044}, "rms_displacement_by_axis_at_298_K_Å": {"Ba": {"c": 0.14, "perpendicular to c": 0.123}, "Sn": {"c": 0.121, "perpendicular to c": 0.126}}}, "measured": ["Measured: standard entropy 188 J/(mol K), or 47 J/(K·mol of atoms) (298 K).", "Measured: standard entropy 188 J/(mol K) (298 K)."], "structure": {"cell": {"a": 7.424, "c": 5.415}, "sites": [["Ba", "2c", "1/3", "2/3", 0.25], ["Sn", "6h", 0.8617, 0.7234, 0.25]], "relaxed_in": "r²SCAN", "starting_structure": "a measured one from the Crystallography Open Database"}, "ground_state": {"method": "r²SCAN", "program": "dft", "energy_above_hull_meV_per_atom": 28, "magnetic_order": "none"}, "notes_on_the_results": {"notes": ["The zone's boundary is listed only where a wave doubles the cell. The softest mode there has 77% of its kinetic energy on Sn and 23% on Ba, and moves the atoms mostly perpendicular to c. Sn moves furthest.", "The spectrum has no gap wider than 6 cm⁻¹.", "The remaining notes are on the crystal's structure and ground state.", "Learned potentials relaxed some other structures of this formula and put them higher, and DFT didn't calculate them, so one may still be lower."]}, "run_times": {"this_property": ["r²SCAN single point, 15 runs: from 13 s (8 atoms, 480 k-points) to 7.4 min (16 atoms, 240 k-points) on 4 vCPUs, summing to 48 min.", "phonopy, phonon spectrum and thermal properties from given force constants (8 atoms): 1 s on 4 vCPUs (Intel Xeon).", "phonopy, phonon density of states from given force constants (8 atoms): 3 s on 4 vCPUs (Intel Xeon).", "phonopy, phonon dispersion from given force constants (8 atoms): 1 s on 4 vCPUs (Intel Xeon).", "Together these used 3.2 vCPU-hours."]}}